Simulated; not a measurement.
{"formula": "Am2Ti2O7", "space_group": "Cmc2_1", "property": "electric field gradients and quadrupole couplings", "method": {"name": "r²SCAN", "program": "dft", "known_error": "In our tests on 74 crystals, none a known magnet or with a U, 83 quadrupole couplings lay typically 10% from the measured ones, but small ones can be far off, and in four salts with nearly degenerate d orbitals Fe's Mössbauer splittings were mostly 1.6 to 3 times too large."}, "notes": ["The gradients are for atoms at rest. Vzz is the tensor's principal value of largest size. A coupling is the size of eQVzz/h, for the isotope's tabulated quadrupole moment Q (Stone, IAEA, INDC(NDS)-0833, 2021). A site's number counts its element's sites in the structure's order.", "Spin–orbit coupling is left out, which can move the gradients at and beside Am. In our tests it moved some heavy elements' by next to nothing, and Bi's in Bi₂Se₃ by over half.", "The gradients are those of the magnetic state, whose order, uneven filling of the orbitals or slight distortion can give a site a gradient or an asymmetry that the structure's symmetry forbids. Where it makes a site's atoms differ, the largest is given. An NQR line leaves out the hyperfine field of that order, which would split it.", "The remaining notes are on the crystal's structure and ground state.", "Nearly all the compounds of Am from which the hull is built are copies of like elements' compounds, so a missing competing phase is likelier than usual.", "A partly filled 5f shell has several states in r²SCAN, and a calculation can end in one that is up to 0.1 eV per atom above the lowest, with another gap and another ranking of the magnetic orders. In our tests against measurement, r²SCAN bound trivalent americium too weakly, by about 0.8 eV for each Am atom, and tetravalent by 0.4. So it can make americium divalent where it really isn't.", "The ground state's moments on americium are the spins alone, without the orbital moments that spin–orbit coupling brings. In trivalent americium, the usual kind, the orbital moment cancels the spin, so americium may really have no moment.", "r²SCAN puts the filled 5f levels of americium too high and the empty ones too low, so the real gap may be much wider than r²SCAN's, as it was by 1.5 to 2 eV in our tests of three dioxides.", "The ground state's two gaps alone don't show whether spin–orbit coupling has inverted the bands.", "With spin–orbit coupling a gap in r²SCAN is usually too narrow, unless the bands are inverted, so it needn't be nearer the real one than the gap without.", "r²SCAN can choose the wrong magnetic order, or give one to a crystal that really has none."], "caution": "Some of these results are doubtful; see the notes after them.", "values": {"sites": {"Am1": {"Vzz_1e21_V_per_m2": null}, "Am2": {"Vzz_1e21_V_per_m2": null}, "Ti1": {"Vzz_1e21_V_per_m2": -2.16, "asymmetry": 0.58, "Vzz_axis": "towards a neighbouring O", "isotope": "49Ti", "quadrupole_coupling_size_MHz": 12.9, "highest_NQR_line_MHz": 2.67}, "Ti2": {"Vzz_1e21_V_per_m2": -1.63, "asymmetry": 0.29, "Vzz_axis": "at 51° to its shortest bond (to O)", "isotope": "49Ti", "quadrupole_coupling_size_MHz": 9.76, "highest_NQR_line_MHz": 2.07}, "O1": {"Vzz_1e21_V_per_m2": -2.04, "asymmetry": 0.16, "isotope": "17O", "quadrupole_coupling_size_MHz": 1.27, "highest_NQR_line_MHz": 0.378}, "O2": {"Vzz_1e21_V_per_m2": -1.91, "asymmetry": 0.44, "isotope": "17O", "quadrupole_coupling_size_MHz": 1.18, "highest_NQR_line_MHz": 0.343}, "O3": {"Vzz_1e21_V_per_m2": 0.79, "asymmetry": 0.6, "isotope": "17O", "quadrupole_coupling_size_MHz": 0.486, "highest_NQR_line_MHz": 0.137}, "O4": {"Vzz_1e21_V_per_m2": 0.51, "asymmetry": 0.75, "isotope": "17O", "quadrupole_coupling_size_MHz": 0.314, "highest_NQR_line_MHz": 0.087}, "O5": {"Vzz_1e21_V_per_m2": 0.86, "asymmetry": 0.7, "isotope": "17O", "quadrupole_coupling_size_MHz": 0.531, "highest_NQR_line_MHz": 0.147}, "O6": {"Vzz_1e21_V_per_m2": -1.48, "asymmetry": 0.68, "isotope": "17O", "quadrupole_coupling_size_MHz": 0.915, "highest_NQR_line_MHz": 0.255}, "O7": {"Vzz_1e21_V_per_m2": 1.05, "asymmetry": 0.89, "isotope": "17O", "quadrupole_coupling_size_MHz": 0.649, "highest_NQR_line_MHz": 0.175}}}, "structure": {"cell": {"a": 3.869, "b": 25.35, "c": 5.476}, "sites": [["Am", "4a", 0, 0.0527, 0.0852], ["Am", "4a", 0, 0.2056, 0.5], ["Ti", "4a", 0, 0.338, 0.5459], ["Ti", "4a", 0, 0.4397, 0.0754], ["O", "4a", 0, 0.0472, 0.6028], ["O", "4a", 0, 0.1532, 0.0881], ["O", "4a", 0, 0.2794, 0.763], ["O", "4a", 0, 0.2972, 0.2746], ["O", "4a", 0, 0.381, 0.8994], ["O", "4a", 0, 0.4096, 0.4046], ["O", "4a", 0, 0.4853, 0.7882]], "relaxed_in": "r²SCAN", "starting_structure": "a guess, made by putting other elements into another crystal's structure, with its cell estimated from like compounds, by learned potentials and a fit to DFT's volumes"}, "ground_state": {"method": "r²SCAN", "program": "dft", "energy_above_hull_meV_per_atom": 0, "magnetic_order": "ferromagnetic", "kind_of_order_is_decided_in_this_method": false}, "notes_on_the_results": {"notes": ["In 10²¹ V/m², Vzz comes out as +44.6 (asymmetry 0.27) at Am1 and +45.3 (asymmetry 0.30) at Am2. That isn't given as a value, since the f shell may be partly filled, and this calculation can't be relied on for which of its orbitals are filled.", "Where the asymmetry is near 1, Vzz's sign and axis say little.", "The remaining notes are on the crystal's structure and ground state.", "The crystal's relaxation moved far from the starting structure.", "The magnetic order is undecided, since the lowest states are too close to rank with confidence.", "The gap depends on the order: in r²SCAN and on the same k-points, another state, with opposed spins and no net moment, has a gap that is 0.08 eV wider."]}, "run_times": {"this_property": ["r²SCAN single point with electric field gradients (22 atoms, 160 k-points, spin-polarised): 1.8 min on 16 vCPUs (Intel Xeon)."]}}